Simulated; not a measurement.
{"formula": "K2CrPN4", "space_group": "I-4", "property": "band gap", "method": {"name": "HSE06, without phonons or spin–orbit coupling", "program": "dft", "known_error": "In our tests on 44 magnetic insulators of 3d metals, HSE06 missed the measured gap, mostly an edge of absorption, by 0.7 eV on average, and was usually too wide."}, "notes": ["The least direct gap is taken within one spin.", "HSE06's band edges were sought on its k-mesh, at points where the ground state's bands lie at or near their edges, and where its own levels pointed to a narrower gap. So a place that symmetry doesn't fix is usually taken from those bands, and is only rough.", "HSE06 can open a false gap in a magnetic chalcogenide, pnictide or intermetallic compound of V, Cr, Fe, Co or Ni that is really a metal, or make a real gap far too wide: in one of our tests three times the measured one.", "Coordinates of k are in the reciprocal axes of the conventional cell.", "The remaining notes are on the crystal's structure and ground state.", "r²SCAN can give a metal moments that are too large, or that the real one lacks, and can choose the wrong order."], "caution": "The crystal's structure or ground state is in some doubt; see the notes after the results.", "structure": {"cell": {"a": 5.435, "c": 7.714}, "sites": [["K", "2a", 0, 0, 0], ["K", "2c", 0, 0.5, 0.25], ["Cr", "2b", 0, 0, 0.5], ["P", "2d", 0, 0.5, 0.75], ["N", "8g", 0.0627, 0.2609, 0.6307]], "relaxed_in": "r²SCAN", "starting_structure": "a calculated one from the Open Quantum Materials Database"}, "values": {"band_gap_eV": 0.59, "gap_type": "indirect, but nearly direct", "valence_top_at": "near k = (0.2, 0, 1)", "conduction_bottom_at": "zone-boundary point k = (0, 0, 1)", "least_direct_gap_eV": 0.61, "least_direct_gap_at": "near k = (0.11, 0, 1)"}, "ground_state": {"method": "r²SCAN", "program": "dft", "energy_above_hull_meV_per_atom": 31, "band_gap_eV": 0.0, "magnetic_order": "ferromagnetic"}, "notes_on_the_results": {"notes": ["At their nearest, the two edges' k-points lie 0.23 Å⁻¹ apart.", "Both edges belong to the majority spin.", "The structure was relaxed as a metal's, since r²SCAN leaves it no gap.", "The remaining notes are on the crystal's structure and ground state.", "The Cr ions lie on a symmetry axis and, by a rough count from the net moment, may have their d level partly filled, and no run started from a Jahn–Teller distortion that alternates from ion to ion. So r²SCAN could have missed a gap that needs such a distortion, or an order of the orbitals or charges.", "The ground state's bands, in r²SCAN, touch or overlap only slightly, and that functional can close a real gap."]}, "run_times": {"this_property": ["HSE06 single point with band energies, 5 runs (8 atoms, 5×5×5 k-mesh, spin-polarised): from 52 s (bands at 8 k-points) to 2.1 min (bands at 15 k-points) on 16 vCPUs (Intel Xeon), summing to 6.1 min.", "PBEsol+U single point, 4 runs (8 atoms, 3×3×3 k-mesh, spin-polarised): 7 to 14 s each on 4 vCPUs (Intel Xeon), summing to 45 s.", "PBEsol+U search for the lowest filling of the orbitals (8 atoms, 3×3×3 k-mesh, spin-polarised, light settings): 14 s on 4 vCPUs (Intel Xeon).", "Together these used 1.7 vCPU-hours."]}}